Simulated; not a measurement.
{"formula": "RbTlAg2Cl4", "space_group": "I222", "property": "effective masses", "method": {"name": "r²SCAN+rVV10 without spin–orbit coupling or phonons, as the bare bands' conductivity masses, averaged over each edge's carriers at 300 K", "program": "The DFT code and BoltzTraP2 26.3.1", "known_error": "In our tests against HSE06 with spin–orbit coupling, r²SCAN's mean masses were 8% off for the electrons of 12 semiconductors and 13% off for the holes of nine, which were mostly too light."}, "notes": ["A carrier's mass is the harmonic mean over directions.", "The distance to the next band is the least at one k-point, among the states within 0.1 eV of the edge.", "Coordinates of k are in the reciprocal axes of the conventional cell.", "The remaining notes are on the crystal's structure and ground state.", "r²SCAN+rVV10 puts Cu's and Ag's filled d levels too high, so such a compound's gap is typically 1 to 2 eV too narrow, and can close."], "values": {"electron_mass_mₑ": 1.1, "electron_masses_by_direction_mₑ": {"along b": 1.0, "along a": 1.1, "along c": 1.1}, "electron_density_of_states_mass_mₑ": 1.1, "effective_density_of_conduction_states_at_300_K_per_cm3": 3.1e+19, "conduction_bottom_at": "Γ", "distance_to_the_next_conduction_band_eV": 1.42, "hole_mass_mₑ": 0.7, "hole_masses_by_direction_mₑ": {"along b": 0.5, "along a": 0.53, "along c": 2.5}, "hole_density_of_states_mass_mₑ": 0.86, "effective_density_of_valence_states_at_300_K_per_cm3": 2e+19, "valence_top_at": "zone-boundary point k = (0, 0, 1)", "distance_to_the_next_valence_band_eV": 0.64}, "structure": {"cell": {"a": 7.51, "b": 7.612, "c": 7.687}, "sites": [["Rb", "2a", 0, 0, 0], ["Tl", "2c", 0, 0, 0.5], ["Ag", "4j", 0, 0.5, 0.1975], ["Cl", "8k", 0.2255, 0.2793, 0.7694]], "relaxed_in": "r²SCAN+rVV10", "starting_structure": "a calculated one from the Alexandria database"}, "ground_state": {"method": "r²SCAN+rVV10", "program": "dft", "energy_above_hull_meV_per_atom": 39, "magnetic_order": "none"}, "run_times": {"this_property": ["r²SCAN+rVV10 single point with band energies (8 atoms, 45 k-points, bands at 51 k-points): 8 s on 4 vCPUs (AMD EPYC).", "r²SCAN+rVV10 single point with band energies, 4 runs (8 atoms, 45 k-points): from 11 s (bands at 167 k-points) to 23 s (bands at 320 k-points) on 16 vCPUs (Intel Xeon), summing to 68 s.", "BoltzTraP2, band interpolation and Boltzmann transport (8 atoms, 2 bands, 427 irreducible k-points): 3 s on 4 vCPUs (AMD EPYC).", "Together these used 19 vCPU-minutes."]}}